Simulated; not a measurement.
{"formula": "Zr3MnB7", "space_group": "Cmcm", "property": "orbital make-up of the electronic states", "method": {"name": "r²SCAN, with Löwdin's projections of the states", "program": "our DFT code", "known_error": "In our tests on 61 crystals, our DFT code and VASP agreed within 0.05 eV on a centre and 1 point on a share nine times in ten, but another choice of orbitals often changes a share by 10 to 60% of itself, and typically moves a centre by 0.1 eV, or by 0.3 for an early metal's d and 0.7 for a metal's p."}, "notes": ["Our DFT code projects the states on free atoms' orbitals, made orthogonal by Löwdin's method, and our own script averages over energy, so counts and shares are approximate.", "A shell's centre is the mean energy of the middle 80% of its filled states, over all its element's atoms, and its marks are the means around their 10% and 90% points. Its count includes its share of the bonds, so a formally empty shell has one too.", "Energies are from the Fermi level, and states are counted down to −12 eV, or −17 for Zr 4d and B 2p. A shell may have gaps between its marks, so its centre is a mean and needn't be a level. Weight in a distant band can pull a mark far out, and the centre too.", "Densities of states are of both spins, and are converged to about 5%, except beside narrow peaks and in dips. Those at the Fermi level are averaged over about 0.1 eV, so beside a steep edge they take in its tail.", "The rest of the states lies in shells that aren't named, such as most elements' outer s, or in no orbital, as between the atoms. Most metals' empty p shells aren't projected on, so their neighbours' counts and shares take in part of that weight.", "The remaining notes are on the crystal's structure and ground state.", "r²SCAN can give a metal moments that are too large, or that the real one lacks, and can choose the wrong order."], "caution": "The crystal's structure or ground state is in some doubt; see the notes after the results.", "values": {"filled_shells": {"Zr 4d": {"electrons_per_atom": 3.0, "centre_eV": -3.4, "lower_mark_eV": -8.6, "upper_mark_eV": -0.7}, "Mn 3d": {"electrons_per_atom": 5.7, "centre_eV": -2.86, "lower_mark_eV": -5.9, "upper_mark_eV": -0.7}, "B 2p": {"electrons_per_atom": 2.5, "centre_eV": -4.88, "lower_mark_eV": -9.5, "upper_mark_eV": -2.3}}, "states_at_the_fermi_level_per_eV_per_atom": 0.21, "mean_states_per_eV_per_atom_in_ranges_from_the_fermi_level": {"−1.5 to 0 eV": 0.23, "−0.3 to 0 eV": 0.21, "0 to 0.3 eV": 0.23, "0 to 1.5 eV": 0.29}, "shares_at_the_fermi_level_percent": {"Zr 4d": 45, "Mn 3d": 31, "B 2p": 21, "the rest": 3}, "states_at_the_fermi_level_per_eV_per_atom_of_its_element": {"Zr 4d": 0.35, "Mn 3d": 0.71, "B 2p": 0.07}}, "structure": {"cell": {"a": 3.272, "b": 14.951, "c": 9.043}, "sites": [["Zr", "4c", 0, 0.2464, 0.25], ["Zr", "8f", 0, 0.1065, 0.5554], ["Mn", "4c", 0, 0.0495, 0.25], ["B", "4c", 0, 0.4454, 0.25], ["B", "8f", 0, 0.2734, 0.5323], ["B", "8f", 0, 0.3678, 0.6515], ["B", "8f", 0, 0.4828, 0.5932]], "relaxed_in": "r²SCAN", "starting_structure": "a calculated one from the Alexandria database"}, "ground_state": {"method": "r²SCAN", "program": "our DFT code", "energy_above_hull_meV_per_atom": 73, "magnetic_order": "ferromagnetic", "kind_of_order_is_decided_in_this_method": false}, "notes_on_the_results": {"notes": ["Within 1.5 eV of the Fermi level the density of states, per eV and atom and averaged over about 0.1 eV, is highest (0.38) at +0.70 eV. Within 1.5 eV of the Fermi level it is lowest (0.16) at −0.95 eV.", "The remaining notes are on the crystal's structure and ground state.", "The magnetic order is undecided, since the lowest states are too close to rank with confidence."]}, "run_times": {"this_property": ["Our DFT code, r²SCAN single point with density of states (22 atoms, 484 k-points, 3,528-point k-mesh for the density of states, spin-polarised): 3.7 min on 16 vCPUs (AMD EPYC)."]}}